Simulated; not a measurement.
{"formula": "MoCr3B4", "space_group": "Imm2", "property": "magnetocrystalline anisotropy and orbital moments", "method": {"name": "r²SCAN with spin–orbit coupling, in the projected form, by second variation, summed by tetrahedra, without the spins' canting", "program": "dft", "known_error": "On 20 ferromagnetic metals in our tests, given their measured structures and orders, it had the measured easy direction for 16 and the anisotropy constant within a factor of two for 10, but another order can reverse its sign. r²SCAN has no unique form for spins that can tilt. On 60 random magnets with small cells, in the DFT code but with smearing, older PAW data and coarser k-meshes, the spin–orbit part in its multicollinear form, which we trust less, differed from the projected form's by a median of 21%, and had the other sign for 6."}, "notes": ["The anisotropy is for 0 K, and includes the dipolar energy. We haven't tested the orbital moments against measurements.", "The remaining notes are on the crystal's structure and ground state.", "r²SCAN puts the magnetic metals Cr, Fe and Co too low in energy beside many of their compounds, so one that has been made can seem unstable, most of all where that element is among its competing phases.", "r²SCAN can give a metal moments that are too large, or that the real one lacks, and can choose the wrong order."], "values": {"anisotropy_constant_MJ_per_m3": 0.073, "anisotropy_energy_meV_per_magnetic_atom": 0.016, "easy_axis": "[3 −4 0]", "hard_axis": "[430]", "direction_is_clear_of_the_k_point_error": true, "orbital_moments_μB": {"spins along [3 −4 0]": {"Cr2": -0.005, "Cr3": -0.003}, "spins along c": {"Cr2": -0.004, "Cr3": -0.002}}}, "structure": {"cell": {"a": 2.973, "b": 2.986, "c": 16.004}, "sites": [["Mo", "2a", 0, 0, 0], ["Cr", "2a", 0, 0, 0.3934], ["Cr", "2b", 0, 0.5, 0.2533], ["Cr", "2b", 0, 0.5, 0.6485], ["B", "2a", 0, 0, 0.5488], ["B", "2a", 0, 0, 0.8529], ["B", "2b", 0, 0.5, 0.1126], ["B", "2b", 0, 0.5, 0.7903]], "relaxed_in": "r²SCAN", "starting_structure": "a calculated one from the Open Quantum Materials Database"}, "ground_state": {"method": "r²SCAN", "program": "dft", "energy_above_hull_meV_per_atom": 22, "magnetic_order": "antiferromagnetic"}, "notes_on_the_results": {"notes": ["In the calculated order, spins are opposed in half of the Cr2–Cr3 pairs at 2.69 Å and in all of the Cr2–Cr2 pairs at 2.98 Å. An element's sites are numbered as they come in the structure. The real crystal's pattern can be another.", "Spin–orbit coupling is added to the collinear state by second variation. In r²SCAN the spin moments within atomic spheres are Cr2 ±1.21, Cr3 ±1.11 μB.", "The easiest direction is [3 −4 0]. Spins along c cost 0.0163 meV per magnetic atom more, and along [430], the hardest, 0.0564. The barrier between the first two is K = 0.073 MJ/m³, to within about 0.005 from the k-points and how they are summed. The order has less symmetry than the crystal, and this is for the domain whose spins are reversed by the shortest step along [1 −1 1] and kept by that along [111].", "In meV per magnetic atom, the energy along c less that along [3 −4 0] is made of +0.0181 from spin–orbit coupling in second variation with smearing, −0.0024 from removing the smearing and +0.0005 from the dipolar fields between the atoms (without a sample's shape). Half the change in each element's spin–orbit energy is Mo +0.0124, Cr +0.0052, B −0.0001. That splits what two elements cause together equally between them, and would add up to the first part if second order were exact.", "Orbital moments are means over a site's atoms, projected on orthogonalised (Löwdin) atomic orbitals, in second variation, and positive where parallel to the atom's spin.", "The dipolar part is summed over the spin density of the run without spin–orbit coupling. It leaves out each atom's field on itself, taking an atom to be all the points that lie nearest to it. With touching spheres as the atoms, it would be +0.0009 meV per magnetic atom, in place of +0.0005.", "In its projected form, r²SCAN sees the spin density only along the direction that is being tested, so a tilt of the spins away from that direction has no exchange field. Symmetry lets the spins cant when they lie along some of these directions. The projected form leaves out the energy of that canting, which can exceed the whole anisotropy, and reverse its sign.", "The finest k-mesh has 2,688 points. The directions' energies are summed on it by tetrahedra, which have no smearing but converge more slowly with the k-mesh. The density, the spin and orbital moments and the elements' shares have a Gaussian smearing of 0.1 eV. The PAW data and the cutoff, of 528 eV, are the defaults of the DFT code."]}, "run_times": {"this_property": ["r²SCAN single point (16 atoms, 336 k-points, spin-polarised): 43 s on 8 vCPUs (Intel Xeon).", "NumPy and SciPy, dipolar sum over the spin density: 6 s on 8 vCPUs (Intel Xeon).", "r²SCAN single point with force-theorem magnetic anisotropy, continued from the converged state (16 atoms, 336 k-points, 2,688-point k-mesh for the non-self-consistent bands, spin-polarised): 7.8 min on 8 vCPUs (Intel Xeon).", "Together these used 69 vCPU-minutes."]}}